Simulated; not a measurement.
{"material": "amorphous Ga₀.₇Hf₀.₃O₁.₆₅ on Si₃Ge", "family": "amorphous insulators on silicon, germanium and other cubic channels", "design": {"channel": "Si3Ge", "host": "Ga", "guest": "Hf", "share": 0.3, "nitrogen": 0}, "what": "one periodic stack of amorphous Ga₀.₇Hf₀.₃O₁.₆₅ and Si₃Ge(001), with two interfaces", "formula": "Ga34Hf15Ge24O97Si64", "method": "A stack is periodic, with two abrupt interfaces on Si₃Ge(001), and has no native oxide, interlayer, hydrogen or fixed charge. The insulator has just enough extra anions to take the electrons of the faces' cut bonds. The channel is an unstrained, ordered cell of eight atoms, and not a random alloy. The insulator was melted and quenched between the faces by the learned potential PET-MAD, with every mass set to 25 u, under restraints that keep the channel whole, its back bonds free of anions, the anions apart and the film unpolarised. Then r²SCAN relaxed it for up to about eight steps at one k-point, with the channel's inner planes held, and lined up the two sides by the potentials at their atoms. The insulator's edges are medians over 6 cells of the glass alone, which PET-MAD quenched and r²SCAN relaxed. They are from PBE0 with 1/ε∞ of exact exchange, in one snapshot of PET-MAD's zero-point and 300 K vibrations. The channel's edges are HSE06's at r²SCAN's lattice, with the valence edge raised as spin–orbit coupling raises r²SCAN's. The code is our DFT code, but for the channel's lattice and spin–orbit shift and the glass's ε∞, which are VASP's.", "check_against_measurements": {"summary": "This method failed its check, against internal photoemission from one group on 12 channels and photoemission from seven groups on silicon. Between channels, a change in the insulator's conduction edge over the channel's valence edge was 0.68 eV off (root mean square), where 0.5 was allowed and predicting no change gives 0.70. A change of insulator was 0.69 eV off for electrons, against 0.64, and 0.87 for holes, against 0.92. Without silica, both were about twice as far off as predicting no change. Against internal photoemission, the conduction edges of insulators other than silica lay 0.5 eV too low on silicon, on average, and 0.5 eV too high on germanium. Barriers for holes were 0.7 eV too high on average, and Al₂O₃'s and HfO₂'s on silicon 0.9 to 2.3 eV too high. Nine of the alloy channels weren't compared, SiGe among them. The channel's gap, which the barrier for electrons subtracts, is unchecked, as are the density, the permittivity and the bonds.", "properties": {}}, "caveats": ["The potential feels no long-range field, and it sets where the ions near the interface end up, and so the interface's dipole. Melting eight pairs again in r²SCAN moved their mean barriers by up to 0.7 eV, and the standard errors leave that out.", "A stack has a gap if r²SCAN gives it over 0.3 eV at its one k-point. The others are averaged in, and the mean is unsound if they are the majority.", "By our own rule, a cell is partly crystallised if its cations' strongest Bragg peak is over half a perfect crystal's. Glassy ones have 0.15 to 0.4 of it, and some lie between.", "The hybrid's gaps of these glasses can miss those of real films by about 2 eV either way. Silica's is 9.9 eV against a measured 8.9 (Afanas'ev and Stesmans, 2000)."], "this_stack": {"electron_barrier_ev": -0.28, "hole_barrier_ev": 4.649, "r2scan_gap_at_one_k_point_ev": 0.233}, "mean_of_all_stacks": {"electron_barrier_ev": 0.221, "hole_barrier_ev": 4.148, "percent_with_a_gap": 50.0}, "partly_crystallised": false, "strongest_bragg_peak_of_the_cations": 0.243, "mean_atom_of_the_channel_faces": {"bonds_to_insulator_anions": 2.125, "bonds_to_insulator_cations": 0.062, "bonds_along_the_face": 0.0, "share_with_under_four_bonds": 0.0}, "largest_force_left_ev_angstrom": 0.117, "quench_ps": 14.4, "structure_from_learned_potential": {"lattice_angstrom": [[10.99, 0.0, 0.0], [0.0, 10.99, 0.0], [0.0, 0.0, 31.338]], "sites_fractional": [["Si", 0.0331, 0.0433, 0.442], ["Si", 0.2548, 0.2321, 0.4402], ["Si", 0.9846, 0.513, 0.4464], ["Si", 0.2177, 0.7046, 0.4455], ["Si", 0.5093, 0.9945, 0.4442], ["Si", 0.786, 0.2872, 0.4393], ["Si", 0.5111, 0.5297, 0.4405], ["Si", 0.7305, 0.7187, 0.4359], ["Ge", 0.124, 0.3773, 0.4019], ["Si", 0.3919, 0.1237, 0.3963], ["Ge", 0.1262, 0.8724, 0.4034], ["Si", 0.3703, 0.6294, 0.3959], ["Ge", 0.6211, 0.3757, 0.3988], ["Si", 0.8853, 0.1371, 0.3964], ["Ge", 0.6231, 0.87, 0.3962], ["Si", 0.8789, 0.6241, 0.3937], ["Si", 0.0069, 0.2561, 0.3514], ["Ge", 0.2543, 0.9985, 0.354], ["Si", 0.0015, 0.7551, 0.3527], ["Ge", 0.2487, 0.497, 0.3526], ["Si", 0.5026, 0.2524, 0.3514], ["Ge", 0.7546, 0.0023, 0.3535], ["Si", 0.4963, 0.7504, 0.3509], ["Ge", 0.7492, 0.499, 0.3511], ["Si", 0.1236, 0.1264, 0.3069], ["Si", 0.3764, 0.3736, 0.3069], ["Si", 0.1236, 0.6264, 0.3069], ["Si", 0.3764, 0.8736, 0.3069], ["Si", 0.6236, 0.1264, 0.3069], ["Si", 0.8764, 0.3736, 0.3069], ["Si", 0.6236, 0.6264, 0.3069], ["Si", 0.8764, 0.8736, 0.3069], ["Si", 0.9986, 0.0014, 0.264], ["Si", 0.2514, 0.2486, 0.264], ["Si", 0.9986, 0.5014, 0.264], ["Si", 0.2514, 0.7486, 0.264], ["Si", 0.4986, 0.0014, 0.264], ["Si", 0.7514, 0.2486, 0.264], ["Si", 0.4986, 0.5014, 0.264], ["Si", 0.7514, 0.7486, 0.264], ["Ge", 0.1236, 0.3736, 0.2202], ["Si", 0.3764, 0.1264, 0.2202], ["Ge", 0.1236, 0.8736, 0.2202], ["Si", 0.3764, 0.6264, 0.2202], ["Ge", 0.6236, 0.3736, 0.2202], ["Si", 0.8764, 0.1264, 0.2202], ["Ge", 0.6236, 0.8736, 0.2202], ["Si", 0.8764, 0.6264, 0.2202], ["Si", 0.9986, 0.2486, 0.1753], ["Ge", 0.2514, 0.0014, 0.1753], ["Si", 0.9986, 0.7486, 0.1753], ["Ge", 0.2514, 0.5014, 0.1753], ["Si", 0.4986, 0.2486, 0.1753], ["Ge", 0.7514, 0.0014, 0.1753], ["Si", 0.4986, 0.7486, 0.1753], ["Ge", 0.7514, 0.5014, 0.1753], ["Si", 0.1236, 0.1264, 0.1315], ["Si", 0.3764, 0.3736, 0.1315], ["Si", 0.1236, 0.6264, 0.1315], ["Si", 0.3764, 0.8736, 0.1315], ["Si", 0.6236, 0.1264, 0.1315], ["Si", 0.8764, 0.3736, 0.1315], ["Si", 0.6236, 0.6264, 0.1315], ["Si", 0.8764, 0.8736, 0.1315], ["Si", 0.0026, 0.0045, 0.0863], ["Si", 0.2507, 0.2437, 0.0884], ["Si", 0.0025, 0.4983, 0.09], ["Si", 0.2487, 0.7482, 0.0895], ["Si", 0.5021, 0.9975, 0.0874], ["Si", 0.7515, 0.2485, 0.086], ["Si", 0.5041, 0.4991, 0.0883], ["Si", 0.7476, 0.7461, 0.0889], ["Ge", 0.096, 0.3436, 0.0476], ["Si", 0.3757, 0.1179, 0.0435], ["Ge", 0.1254, 0.869, 0.0433], ["Si", 0.3698, 0.6188, 0.0483], ["Ge", 0.6246, 0.3726, 0.0406], ["Si", 0.8807, 0.1306, 0.0408], ["Ge", 0.6183, 0.861, 0.0431], ["Si", 0.8733, 0.6188, 0.0478], ["Si", 0.9608, 0.231, 0.9787], ["Ge", 0.2766, 0.966, 0.9947], ["Si", 0.9779, 0.7554, 0.0059], ["Ge", 0.256, 0.4575, 0.0123], ["Si", 0.4817, 0.2562, 0.0009], ["Ge", 0.7746, 0.971, 0.0022], ["Si", 0.4742, 0.7461, 0.0017], ["Ge", 0.7844, 0.4764, 0.9939], ["O", 0.796, 0.5512, 0.8429], ["O", 0.0595, 0.9211, 0.6926], ["O", 0.534, 0.2598, 0.5562], ["O", 0.1425, 0.7859, 0.8318], ["O", 0.1518, 0.13, 0.4612], ["O", 0.3685, 0.3462, 0.9835], ["O", 0.7218, 0.3147, 0.8899], ["O", 0.967, 0.338, 0.8476], ["O", 0.277, 0.4842, 0.8748], ["O", 0.0411, 0.0245, 0.57], ["O", 0.5275, 0.6142, 0.8754], ["Ga", 0.561, 0.141, 0.5991], ["Hf", 0.179, 0.6419, 0.788], ["O", 0.6322, 0.0982, 0.6519], ["O", 0.2671, 0.1365, 0.5528], ["Hf", 0.2306, 0.4775, 0.6096], ["O", 0.0957, 0.2495, 0.6849], ["Ga", 0.311, 0.3759, 0.9235], ["O", 0.0175, 0.7855, 0.5232], ["Hf", 0.974, 0.4271, 0.551], ["O", 0.1993, 0.0863, 0.7278], ["O", 0.2331, 0.996, 0.9382], ["O", 0.0294, 0.5136, 0.8962], ["Hf", 0.1111, 0.1302, 0.9171], ["O", 0.98, 0.6602, 0.7756], ["Ga", 0.1273, 0.6067, 0.9301], ["O", 0.945, 0.0754, 0.65], ["Ga", 0.7059, 0.7289, 0.6815], ["Hf", 0.166, 0.7369, 0.5554], ["O", 0.7977, 0.7954, 0.7633], ["O", 0.3992, 0.0229, 0.6962], ["O", 0.7883, 0.7658, 0.4805], ["Ga", 0.6272, 0.6437, 0.9228], ["Ga", 0.871, 0.6947, 0.5246], ["O", 0.3892, 0.8523, 0.9808], ["O", 0.2689, 0.73, 0.4957], ["O", 0.1552, 0.7408, 0.7314], ["O", 0.3208, 0.9113, 0.7648], ["O", 0.224, 0.4911, 0.9569], ["O", 0.6268, 0.8624, 0.6981], ["Hf", 0.2458, 0.9011, 0.7072], ["Ga", 0.9728, 0.3717, 0.7897], ["O", 0.4645, 0.9026, 0.6165], ["O", 0.3187, 0.3521, 0.6532], ["O", 0.118, 0.4648, 0.801], ["O", 0.73, 0.0747, 0.8082], ["O", 0.347, 0.6545, 0.5767], ["Hf", 0.7839, 0.6136, 0.7833], ["O", 0.332, 0.7779, 0.67], ["Hf", 0.0163, 0.1009, 0.7162], ["O", 0.868, 0.6119, 0.5811], ["Ga", 0.658, 0.9327, 0.5294], ["O", 0.7488, 0.0205, 0.9496], ["Ga", 0.9702, 0.6493, 0.6356], ["Ga", 0.4572, 0.5547, 0.7672], ["O", 0.7532, 0.5362, 0.9391], ["O", 0.2108, 0.0193, 0.6416], ["O", 0.8, 0.8651, 0.5528], ["Ga", 0.7869, 0.165, 0.7653], ["O", 0.3831, 0.2336, 0.7294], ["O", 0.0702, 0.3738, 0.6078], ["Ga", 0.4635, 0.4326, 0.6691], ["O", 0.8868, 0.3919, 0.4465], ["Hf", 0.2858, 0.1823, 0.6751], ["Ga", 0.9405, 0.9342, 0.5356], ["Ga", 0.1097, 0.1351, 0.5277], ["O", 0.1284, 0.58, 0.6553], ["O", 0.9983, 0.9489, 0.7716], ["Hf", 0.8472, 0.4379, 0.8876], ["Ga", 0.4352, 0.5414, 0.5408], ["Ga", 0.1243, 0.4137, 0.8606], ["O", 0.9783, 0.0356, 0.4914], ["O", 0.888, 0.8592, 0.9869], ["O", 0.2768, 0.8886, 0.5569], ["O", 0.2261, 0.7296, 0.9155], ["O", 0.8255, 0.0551, 0.7217], ["Ga", 0.5322, 0.9599, 0.6673], ["Ga", 0.2584, 0.6347, 0.689], ["Hf", 0.7281, 0.9497, 0.8942], ["Ga", 0.5134, 0.0105, 0.8356], ["O", 0.6193, 0.6699, 0.6335], ["O", 0.3611, 0.6481, 0.8119], ["Ga", 0.3642, 0.071, 0.7562], ["Hf", 0.2433, 0.8691, 0.882], ["O", 0.9398, 0.1668, 0.9305], ["Ga", 0.3707, 0.2632, 0.5362], ["Ga", 0.0517, 0.9589, 0.6269], ["O", 0.4401, 0.5102, 0.485], ["Ga", 0.0224, 0.9103, 0.8278], ["O", 0.8358, 0.2757, 0.6789], ["O", 0.5882, 0.5316, 0.5612], ["O", 0.8784, 0.4932, 0.6551], ["O", 0.6175, 0.8733, 0.8293], ["Ga", 0.7007, 0.2459, 0.5386], ["O", 0.8466, 0.4465, 0.7606], ["Ga", 0.5023, 0.7367, 0.832], ["Hf", 0.7297, 0.4162, 0.7062], ["O", 0.7969, 0.3665, 0.5687], ["Ga", 0.5885, 0.2347, 0.9067], ["O", 0.1097, 0.6073, 0.4544], ["O", 0.0302, 0.6648, 0.9712], ["O", 0.8971, 0.3681, 0.971], ["O", 0.527, 0.4429, 0.724], ["Ga", 0.979, 0.3478, 0.6563], ["O", 0.5369, 0.8194, 0.537], ["O", 0.6783, 0.796, 0.9129], ["O", 0.5915, 0.6447, 0.7888], ["O", 0.6266, 0.6198, 0.4502], ["O", 0.4681, 0.4136, 0.8034], ["O", 0.5511, 0.1952, 0.9617], ["O", 0.0648, 0.7901, 0.6106], ["O", 0.1099, 0.201, 0.9776], ["O", 0.1926, 0.2767, 0.8945], ["Hf", 0.7095, 0.5182, 0.6027], ["Ga", 0.3914, 0.8458, 0.513], ["Hf", 0.9675, 0.799, 0.7327], ["O", 0.4061, 0.8837, 0.855], ["O", 0.3023, 0.5639, 0.7399], ["O", 0.866, 0.9014, 0.8502], ["O", 0.586, 0.074, 0.8836], ["O", 0.9359, 0.5427, 0.5005], ["O", 0.6883, 0.0869, 0.5645], ["O", 0.3372, 0.4122, 0.5622], ["O", 0.3326, 0.277, 0.4807], ["O", 0.1179, 0.5604, 0.5644], ["Ga", 0.7622, 0.9157, 0.7998], ["O", 0.1096, 0.0019, 0.8676], ["Ga", 0.5055, 0.2902, 0.7649], ["O", 0.9529, 0.2185, 0.7649], ["O", 0.8809, 0.745, 0.676], ["Ga", 0.4488, 0.7268, 0.6225], ["O", 0.6688, 0.2739, 0.7475], ["O", 0.72, 0.5957, 0.7184], ["Ga", 0.3215, 0.0091, 0.595], ["O", 0.4065, 0.1409, 0.6213], ["O", 0.5331, 0.6474, 0.9702], ["O", 0.7431, 0.2385, 0.485], ["O", 0.6059, 0.0223, 0.4824], ["Ga", 0.7904, 0.112, 0.6669], ["O", 0.6234, 0.4094, 0.6488], ["O", 0.4638, 0.1305, 0.7988], ["O", 0.0418, 0.2857, 0.5258], ["O", 0.3814, 0.5667, 0.649], ["O", 0.3868, 0.9341, 0.4648], ["Ga", 0.438, 0.4785, 0.8569], ["O", 0.4621, 0.3492, 0.8967]]}, "structure_after_r2scan": {"lattice_angstrom": [[10.99, 0.0, 0.0], [0.0, 10.99, 0.0], [0.0, 0.0, 31.338]], "sites_fractional": [["Si", 0.0324, 0.0423, 0.4388], ["Si", 0.2522, 0.2333, 0.4367], ["Si", 0.9879, 0.5092, 0.4414], ["Si", 0.2154, 0.7065, 0.4427], ["Si", 0.5024, 0.9975, 0.4419], ["Si", 0.7869, 0.285, 0.4372], ["Si", 0.5103, 0.5307, 0.4385], ["Si", 0.7291, 0.7191, 0.4348], ["Ge", 0.1246, 0.3769, 0.3998], ["Si", 0.3899, 0.1265, 0.3946], ["Ge", 0.1235, 0.8717, 0.4022], ["Si", 0.3701, 0.631, 0.3953], ["Ge", 0.6192, 0.374, 0.3992], ["Si", 0.8842, 0.1358, 0.3949], ["Ge", 0.6223, 0.8722, 0.3967], ["Si", 0.8761, 0.6262, 0.3928], ["Si", 0.0063, 0.2554, 0.3503], ["Ge", 0.2536, 0.9984, 0.3531], ["Si", 0.0001, 0.7538, 0.3516], ["Ge", 0.25, 0.4985, 0.3515], ["Si", 0.503, 0.2528, 0.3504], ["Ge", 0.7537, 0.0019, 0.3526], ["Si", 0.4971, 0.7514, 0.3506], ["Ge", 0.7477, 0.4985, 0.3507], ["Si", 0.1236, 0.1264, 0.3069], ["Si", 0.3764, 0.3736, 0.3069], ["Si", 0.1236, 0.6264, 0.3069], ["Si", 0.3764, 0.8736, 0.3069], ["Si", 0.6236, 0.1264, 0.3069], ["Si", 0.8764, 0.3736, 0.3069], ["Si", 0.6236, 0.6264, 0.3069], ["Si", 0.8764, 0.8736, 0.3069], ["Si", 0.9986, 0.0014, 0.264], ["Si", 0.2514, 0.2486, 0.264], ["Si", 0.9986, 0.5014, 0.264], ["Si", 0.2514, 0.7486, 0.264], ["Si", 0.4986, 0.0014, 0.264], ["Si", 0.7514, 0.2486, 0.264], ["Si", 0.4986, 0.5014, 0.264], ["Si", 0.7514, 0.7486, 0.264], ["Ge", 0.1236, 0.3736, 0.2202], ["Si", 0.3764, 0.1264, 0.2202], ["Ge", 0.1236, 0.8736, 0.2202], ["Si", 0.3764, 0.6264, 0.2202], ["Ge", 0.6236, 0.3736, 0.2202], ["Si", 0.8764, 0.1264, 0.2202], ["Ge", 0.6236, 0.8736, 0.2202], ["Si", 0.8764, 0.6264, 0.2202], ["Si", 0.9986, 0.2486, 0.1753], ["Ge", 0.2514, 0.0014, 0.1753], ["Si", 0.9986, 0.7486, 0.1753], ["Ge", 0.2514, 0.5014, 0.1753], ["Si", 0.4986, 0.2486, 0.1753], ["Ge", 0.7514, 0.0014, 0.1753], ["Si", 0.4986, 0.7486, 0.1753], ["Ge", 0.7514, 0.5014, 0.1753], ["Si", 0.1236, 0.1264, 0.1315], ["Si", 0.3764, 0.3736, 0.1315], ["Si", 0.1236, 0.6264, 0.1315], ["Si", 0.3764, 0.8736, 0.1315], ["Si", 0.6236, 0.1264, 0.1315], ["Si", 0.8764, 0.3736, 0.1315], ["Si", 0.6236, 0.6264, 0.1315], ["Si", 0.8764, 0.8736, 0.1315], ["Si", 0.0019, 0.0055, 0.0859], ["Si", 0.2472, 0.2467, 0.0879], ["Si", 0.0024, 0.4992, 0.0897], ["Si", 0.248, 0.7488, 0.0892], ["Si", 0.5006, 0.998, 0.0872], ["Si", 0.7504, 0.2502, 0.086], ["Si", 0.5035, 0.5006, 0.088], ["Si", 0.7463, 0.7464, 0.0883], ["Ge", 0.0931, 0.3477, 0.0452], ["Si", 0.3729, 0.1196, 0.0432], ["Ge", 0.123, 0.869, 0.0423], ["Si", 0.369, 0.6199, 0.0474], ["Ge", 0.6229, 0.3742, 0.0396], ["Si", 0.8777, 0.1322, 0.0404], ["Ge", 0.6157, 0.8621, 0.0421], ["Si", 0.8751, 0.6213, 0.0469], ["Si", 0.9619, 0.2372, 0.9808], ["Ge", 0.275, 0.9668, 0.995], ["Si", 0.9736, 0.7593, 0.0038], ["Ge", 0.2546, 0.46, 0.0115], ["Si", 0.4787, 0.2567, 0.0003], ["Ge", 0.7709, 0.9749, 0.0026], ["Si", 0.4711, 0.7482, 0.0011], ["Ge", 0.7823, 0.4811, 0.9939], ["O", 0.7959, 0.5499, 0.8413], ["O", 0.0528, 0.9253, 0.6904], ["O", 0.5262, 0.2718, 0.5533], ["O", 0.1349, 0.7895, 0.8294], ["O", 0.15, 0.1309, 0.457], ["O", 0.3668, 0.3488, 0.9818], ["O", 0.7164, 0.3162, 0.8871], ["O", 0.9624, 0.3367, 0.8461], ["O", 0.2741, 0.4824, 0.8725], ["O", 0.0373, 0.0232, 0.5675], ["O", 0.5227, 0.6123, 0.8732], ["Ga", 0.554, 0.1592, 0.5984], ["Hf", 0.1716, 0.6464, 0.787], ["O", 0.6247, 0.1068, 0.6504], ["O", 0.264, 0.1375, 0.5492], ["Hf", 0.2263, 0.4822, 0.6077], ["O", 0.0905, 0.2536, 0.6823], ["Ga", 0.3062, 0.3766, 0.9228], ["O", 0.0113, 0.7864, 0.5214], ["Hf", 0.9709, 0.4246, 0.5487], ["O", 0.194, 0.0908, 0.7254], ["O", 0.226, 0.9943, 0.9375], ["O", 0.0259, 0.5134, 0.8947], ["Hf", 0.1039, 0.1319, 0.9172], ["O", 0.9733, 0.6619, 0.7727], ["Ga", 0.1228, 0.6075, 0.9291], ["O", 0.9393, 0.08, 0.6474], ["Ga", 0.7007, 0.7328, 0.6799], ["Hf", 0.1609, 0.7396, 0.553], ["O", 0.7916, 0.798, 0.7619], ["O", 0.3944, 0.0255, 0.6938], ["O", 0.787, 0.7636, 0.4801], ["Ga", 0.6222, 0.6449, 0.9213], ["Ga", 0.8751, 0.6841, 0.5199], ["O", 0.3854, 0.8533, 0.9792], ["O", 0.2621, 0.7327, 0.4938], ["O", 0.1485, 0.7451, 0.7299], ["O", 0.3147, 0.9156, 0.7623], ["O", 0.2193, 0.4926, 0.9557], ["O", 0.626, 0.8704, 0.6946], ["Hf", 0.2392, 0.9043, 0.7051], ["Ga", 0.9662, 0.3755, 0.7889], ["O", 0.4572, 0.9054, 0.6148], ["O", 0.3152, 0.3554, 0.6512], ["O", 0.1111, 0.4691, 0.8], ["O", 0.7195, 0.0765, 0.8038], ["O", 0.3412, 0.6571, 0.5751], ["Hf", 0.7791, 0.6147, 0.7824], ["O", 0.3257, 0.7807, 0.6684], ["Hf", 0.0109, 0.1063, 0.714], ["O", 0.8631, 0.6159, 0.578], ["Ga", 0.6476, 0.9442, 0.5287], ["O", 0.7422, 0.0204, 0.9488], ["Ga", 0.965, 0.6549, 0.6334], ["Ga", 0.4499, 0.558, 0.7659], ["O", 0.7486, 0.5376, 0.9376], ["O", 0.2052, 0.0232, 0.6394], ["O", 0.7889, 0.8839, 0.5512], ["Ga", 0.7811, 0.1683, 0.7627], ["O", 0.3807, 0.236, 0.7267], ["O", 0.0668, 0.377, 0.6062], ["Ga", 0.4585, 0.4378, 0.6674], ["O", 0.8866, 0.3909, 0.4437], ["Hf", 0.281, 0.1866, 0.6728], ["Ga", 0.9323, 0.9353, 0.5328], ["Ga", 0.1058, 0.132, 0.5244], ["O", 0.1235, 0.5863, 0.6528], ["O", 0.9943, 0.9531, 0.7696], ["Hf", 0.8441, 0.4376, 0.8879], ["Ga", 0.4297, 0.5445, 0.5385], ["Ga", 0.1202, 0.4128, 0.8596], ["O", 0.9823, 0.0338, 0.4891], ["O", 0.8836, 0.8646, 0.9857], ["O", 0.2704, 0.8917, 0.5551], ["O", 0.2246, 0.7242, 0.9103], ["O", 0.8208, 0.0606, 0.7187], ["Ga", 0.5277, 0.9657, 0.6645], ["Ga", 0.2518, 0.6381, 0.6877], ["Hf", 0.7227, 0.9531, 0.8938], ["Ga", 0.5049, 0.0125, 0.8345], ["O", 0.6132, 0.6733, 0.6322], ["O", 0.3551, 0.6553, 0.8087], ["Ga", 0.36, 0.0741, 0.7534], ["Hf", 0.2366, 0.8728, 0.8826], ["O", 0.9353, 0.1755, 0.9314], ["Ga", 0.363, 0.2688, 0.5328], ["Ga", 0.0455, 0.9631, 0.6244], ["O", 0.4389, 0.5096, 0.4832], ["Ga", 0.0163, 0.9148, 0.8265], ["O", 0.829, 0.2817, 0.6755], ["O", 0.5822, 0.538, 0.5594], ["O", 0.8753, 0.4987, 0.6522], ["O", 0.604, 0.8751, 0.8242], ["Ga", 0.6924, 0.252, 0.5354], ["O", 0.8393, 0.4483, 0.7589], ["Ga", 0.4958, 0.7373, 0.8312], ["Hf", 0.7229, 0.4198, 0.7044], ["O", 0.7909, 0.3714, 0.5659], ["Ga", 0.5856, 0.2356, 0.9064], ["O", 0.1098, 0.6066, 0.4515], ["O", 0.0197, 0.6797, 0.9645], ["O", 0.8935, 0.3731, 0.9694], ["O", 0.5224, 0.448, 0.7219], ["Ga", 0.9738, 0.3524, 0.654], ["O", 0.5286, 0.8282, 0.535], ["O", 0.6713, 0.7953, 0.9068], ["O", 0.5871, 0.6436, 0.7873], ["O", 0.6263, 0.619, 0.449], ["O", 0.4595, 0.4156, 0.8012], ["O", 0.5449, 0.1948, 0.9603], ["O", 0.0588, 0.7936, 0.6086], ["O", 0.1096, 0.196, 0.9769], ["O", 0.1871, 0.2774, 0.8938], ["Hf", 0.705, 0.5232, 0.6], ["Ga", 0.3837, 0.8507, 0.5103], ["Hf", 0.9604, 0.804, 0.7313], ["O", 0.3977, 0.888, 0.8546], ["O", 0.2957, 0.5663, 0.738], ["O", 0.8576, 0.9064, 0.8475], ["O", 0.5827, 0.0763, 0.8813], ["O", 0.9396, 0.5368, 0.4976], ["O", 0.6761, 0.0987, 0.5638], ["O", 0.3291, 0.4163, 0.5599], ["O", 0.3248, 0.2834, 0.4777], ["O", 0.1134, 0.5634, 0.5624], ["Ga", 0.7518, 0.9171, 0.7985], ["O", 0.101, 0.0029, 0.867], ["Ga", 0.5, 0.292, 0.7638], ["O", 0.9459, 0.2239, 0.7622], ["O", 0.8754, 0.7493, 0.6739], ["Ga", 0.4429, 0.731, 0.6204], ["O", 0.6622, 0.2764, 0.7449], ["O", 0.7169, 0.599, 0.716], ["Ga", 0.3156, 0.0128, 0.5926], ["O", 0.3993, 0.1452, 0.619], ["O", 0.5277, 0.6518, 0.9679], ["O", 0.7511, 0.2347, 0.484], ["O", 0.5916, 0.0322, 0.482], ["Ga", 0.7844, 0.117, 0.6641], ["O", 0.6181, 0.4135, 0.6465], ["O", 0.4581, 0.132, 0.7964], ["O", 0.0399, 0.2841, 0.5243], ["O", 0.3753, 0.5704, 0.6471], ["O", 0.3795, 0.9326, 0.461], ["Ga", 0.4355, 0.4745, 0.8561], ["O", 0.4564, 0.3452, 0.8947]]}, "definitions": "The barrier for holes is the channel's valence edge less the insulator's, and that for electrons is the insulator's conduction edge less the channel's. By our own rule, the glass's valence edge passes over one filled level for every 20 anions, which in oxides usually puts it 0.2 to 0.7 eV under the highest, and with nitrogen can put it further. Its conduction edge passes over up to as many empty levels that are spread over fewer than ten atoms.", "run_times": ["r²SCAN and HSE06 on the channel's crystal in our DFT code (8 atoms): 120 s on 16 vCPUs (Intel Xeon).", "melt, quench and vibrations of the glass with PET-MAD, 6 runs (114 atoms): 2,426 to 3,129 s each on 4 vCPUs (AMD EPYC).", "r²SCAN relaxation of the glass in our DFT code, 6 runs (114 atoms): 169 to 341 s each on 16 vCPUs (AMD EPYC, Intel Xeon).", "levels of the glass in our DFT code, once with HSE06 and twice with dielectric-dependent PBE0, 6 runs (114 atoms): 512 to 925 s each on 16 vCPUs (AMD EPYC, Intel Xeon).", "melt and quench of the insulator on the channel with PET-MAD, 10 runs (234 atoms): 522 to 1,609 s each on 16 vCPUs (AMD EPYC, Intel Xeon).", "r²SCAN relaxation of the stack in our DFT code, 10 runs (234 atoms): 173 to 796 s each on 16 vCPUs (AMD EPYC, Intel Xeon)."]}